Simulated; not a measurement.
{"formula": "Ba12Cl5F19", "space_group": "P-62m", "property": "lattice thermal conductivity", "of": {"temperature_K": 600}, "method": {"name": "the phonons' Boltzmann equation with three-phonon, four-phonon and isotope scattering, and wave-like tunnelling between branches, on forces from r²SCAN", "program": "The DFT code, phono3py 4.13 and FourPhonon 1.3, with our own scripts for the force constants", "known_error": "In our tests near 300 K, some in PBEsol, crystals that were too anharmonic for this method or had imaginary modes came out at 0.3 to 4 times the measured value."}, "notes": ["The crystal is taken as perfectly ordered, and any mixing of its elements on one kind of site, as in a solid solution, would usually lower the conductivity, and greatly if their masses differ widely.", "An element's sites are numbered in the order in which the structure lists them.", "Wavevectors q are in the reciprocal axes of the conventional cell.", "The remaining notes are on the crystal's structure and ground state.", "The gap of a halide in r²SCAN is typically 25 to 35% too narrow, by our tests."], "caution": "Some of these results are doubtful; see the notes after them.", "structure": {"cell": {"a": 14.08, "c": 4.266}, "sites": [["Ba", "3f", 0.178, 0, 0], ["Ba", "3f", 0.6267, 0, 0], ["Ba", "6k", 0.1662, 0.4755, 0.5], ["Cl", "2c", "1/3", "2/3", 0], ["Cl", "3g", 0.8113, 0, 0.5], ["F", "1a", 0, 0, 0], ["F", "3f", 0.4386, 0, 0], ["F", "3g", 0.2797, 0, 0.5], ["F", "6j", 0.1823, 0.3759, 0], ["F", "6k", 0.1256, 0.6382, 0.5]], "relaxed_in": "r²SCAN", "starting_structure": "a calculated one from the Materials Project"}, "values": {"conductivity_W_per_m_K": null}, "ground_state": {"method": "r²SCAN", "program": "dft", "energy_above_hull_meV_per_atom": 5, "magnetic_order": "none"}, "notes_on_the_results": {"notes": ["The conductivity isn't settled, since at 600 K the calculated widths of its phonons are on average 24.1% of their frequencies, counting none as over 100%, and we trust this perturbation theory only up to 8%. Without four-phonon scattering, whose calculated rates are unsure once they are so high, the mean width would be 8.3%. The fitted force constants give no imaginary phonon.", "The solution itself came to 0.43 W/(m K), as a mean over directions. That and the figures below may be far off, and count as no values. In our tests, crystals that were too anharmonic mostly came out at 0.4 to 0.9 times their measured conductivities, but CuI at 4 times. The force constants were fitted to the forces in 40 randomly displaced supercells, with Born charges found by perturbation theory with r²SCAN.", "By direction, the solution came to 0.43 W/(m K) in the plane of a and b, and 0.42 along c.", "The heat capacity is 2.00 MJ/(m³ K). In displacements as large as classical thermal motion's, the cubic forces are 29% of the harmonic ones. The strongest bonds set that figure, which says little of a loosely held atom. Over all the modes, most of which carry little heat, the phonons' widths are on average 24.1% of their frequencies, and would be 8.3% without four-phonon scattering. Four-phonon collisions make 44% of the scattering of those that carry the heat.", "Half of the heat is carried by phonons below 24 cm⁻¹, and nine tenths below 228, in a spectrum that reaches 348. Half is carried by free paths of over 2.1 nm, in modes that hold 0.34% of the heat capacity. Half is carried by phonons that are faster than 1.9 km/s, and half by those that live longer than 1.3 ps. These medians follow whichever modes still carry the heat, so more scattering can raise them.", "By frequency, in steps of 50 cm⁻¹ from zero, the shares of the heat are 69, 11, 6, 2, 6 and 2%, with 4% above 300. By branch, counted from the lowest at each wavevector, the first 6 carry 15, 38, 9, 4, 3 and 1%, and the other 102 together 31%.", "These are the 8 modes with the largest shares of the heat on this mesh of 117 wavevectors, each with its number of equivalent wavevectors, its frequency, speed and lifetime, and their joint share: branch 2 at q = (1/3, 0, 0), ×6, 19 cm⁻¹, 2.1 km/s, 7.0 ps, 20.0%; branch 2 at q = (1/3, 0, 1/13), ×12, 23 cm⁻¹, 2.0 km/s, 2.8 ps, 11.5%; branch 1 at q = (1/3, 0, 1/13), ×12, 22 cm⁻¹, 1.9 km/s, 2.2 ps, 8.0%; branch 3 at q = (0, 0, 1/13), ×2, 24 cm⁻¹, 3.9 km/s, 3.6 ps, 6.8%; branch 2 at q = (1/3, 0, 2/13), ×12, 31 cm⁻¹, 1.8 km/s, 1.1 ps, 2.8%; branch 1 at q = (1/3, 0, 0), ×6, 18 cm⁻¹, 1.9 km/s, 1.1 ps, 2.6%; branch 5 at q = (1/3, 0, 1/13), ×12, 43 cm⁻¹, 3.0 km/s, 0.21 ps, 1.9%; branch 2 at q = (0, 0, 1/13), ×2, 12 cm⁻¹, 2.1 km/s, 3.0 ps, 1.6%. The modes nearest Γ also stand for the longer waves that the mesh misses, so their shares, and those of the lowest frequencies, depend on the mesh. The four-phonon rates are sampled at random, so the lifetime and share of a mode that is scattered mostly that way can be far off.", "It would be 31% higher without four-phonon scattering, the same with one isotope of each element, and the same by relaxation times. Tunnelling between modes gives 77% of it, or 0.33 W/(m K), which is left out of the shares of the heat above. Our own correction for the longest sound waves, which phono3py's mesh samples poorly, gives 5% of the conductivity. In grains of 100 nm, whose walls scatter every phonon, it is 0.42 W/(m K), or 98% as much. That includes 0.33 W/(m K) of tunnelling, which was calculated again with the walls' scattering added to the modes' widths. Of the heat in those grains, tunnelling aside, half is carried below 30 cm⁻¹ and nine tenths below 230, and the lowest three branches carry 58%. Tunnelling isn't calculated again for the mean values without four-phonon scattering and with one isotope of each element, but is held at 0.33 W/(m K).", "By the fitted force constants, the lowest optical mode at Γ is 44 cm⁻¹, moving the atoms mostly along c, with 82% of its kinetic energy on Ba (50% on Ba3 and 25% on Ba2) and 16% on F; and the lowest mode of the waves that double the cell, at M, is 26 cm⁻¹, moving the atoms mostly along c, with 79% of its kinetic energy on Ba (43% on Ba3 and 21% on Ba2) and 16% on F. Under 40 cm⁻¹ the fit can be off by tens of cm⁻¹, and can hide a weak instability. A mode can be low because its atoms are heavy, so these shares needn't show which atom is held most loosely.", "At 600 K its phonons are strongly damped. Heat then also shifts their frequencies, which is left out, and can change the value by a third or more.", "A separate calculation of its harmonic spectrum, by frozen waves, found no imaginary mode at its own wavevectors."]}, "run_times": {"this_property": ["Drawing of randomly displaced supercells: 2 s on 4 vCPUs (AMD EPYC).", "r²SCAN single point, 44 runs: from 7 s (108 atoms, 1 k-point) to 67 s (180 atoms, 4 k-points) on 16 vCPUs, summing to 15 min.", "r²SCAN DFPT permittivity and Born charges with their ground state (36 atoms, 24 k-points, further k-points of its own for the field's response): 31 s on 16 vCPUs (AMD EPYC).", "phono3py and FourPhonon, phonon Boltzmann transport with three-phonon scattering and randomly sampled four-phonon processes, after a fit of force constants to given forces (36 atoms, 117 three-phonon q-points): 7.1 min on 16 vCPUs (AMD EPYC).", "Together these used 6.2 vCPU-hours."]}}